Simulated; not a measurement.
{"formula": "Ti8CN4", "space_group": "R-3m", "property": "surface energy and work function", "of": {"face": "(0 1 -1 2)", "terminations": ["Ti4CN2, with Ti4N2 at 2.12 Å beneath it as cut", "Ti4N2, with Ti4CN2 at 2.12 Å beneath it as cut"]}, "method": {"name": "r²SCAN on a slab", "program": "dft", "known_error": "In our r²SCAN tests, work functions were 0.2 eV too low on average and up to 0.7 (37 faces of 16 crystals), and five elements' mean surface energies within 21% of measurement; compounds' are untested."}, "notes": ["The surface stress is rough: in our test on one face of a metal, it went from 0.8 to 1.9 N/m with the mesh and the thickness.", "The cut breaks 44.7 Ti–Ti (2.88 to 3.11 Å), 11.2 Ti–N (2.07 to 2.11 Å) and 2.8 Ti–C (2.12 Å) bonds per nm², for the two new faces together.", "The slab's two sides differ, so its energy and stress are their means, and any pair of numbers is in the order of the terminations.", "The slab is bare and stoichiometric. A learned potential (PET-OMat) chose its cut and starting positions, from which r²SCAN relaxed it, with its middle held. A reconstruction may have been missed, and no other thickness was tried."], "values": {"mean_surface_energy_J_per_m2": 1.89, "work_function_eV": [3.48, 3.62], "mean_tensile_surface_stress_averaged_over_directions_N_per_m": 3.0, "outer_atoms_move_out_from_slab_middle_A": [{"Ti": {"least": -0.16, "greatest": -0.05}, "N": 0.07, "C": 0.12}, {"Ti": -0.09, "N": 0.11}]}, "structure": {"cell": {"a": 5.98, "c": 14.677}, "sites": [["Ti", "6c", 0, 0, 0.2457], ["Ti", "18h", 0.1637, 0.8363, 0.0871], ["C", "3a", 0, 0, 0], ["N", "3b", 0, 0, 0.5], ["N", "9d", 0.5, 0, 0.5]], "relaxed_in": "r²SCAN", "starting_structure": "a calculated one from the Alexandria database", "slab": {"atoms": 39, "thickness_A": 12.7, "surface_cell": {"a": 5.99, "b": 5.98, "gamma": 90.0}}}, "ground_state": {"method": "r²SCAN", "program": "dft", "energy_above_hull_meV_per_atom": 31, "magnetic_order": "none"}, "run_times": {"this_property": ["The learned potential PET-OMat, first guess at the structure, which DFT may not use (13 atoms): 11 s on 4 vCPUs (AMD EPYC).", "The learned potential PET-OMat, screening and relaxations of candidate slabs, 3 runs (at most 112 atoms): from 46 s (1 face) to 3.8 min (13 faces) on 16 vCPUs (AMD EPYC), summing to 5.8 min.", "r²SCAN relaxation in a fixed cell, 5 runs (cell with vacuum): from 42 s (39 atoms, 49 k-points, 5 steps) to 2.0 min (78 atoms, 28 k-points, 6 steps) on 16 vCPUs (AMD EPYC), summing to 6.1 min.", "r²SCAN single point, 10 runs: from 23 s (13 atoms, 1,400 k-points) to 2.2 min (78 atoms, 60 k-points, cell with vacuum) on 16 vCPUs (AMD EPYC), summing to 11 min.", "Together these used 6.2 vCPU-hours.", "These runs were for 5 cuts of its faces together."]}}